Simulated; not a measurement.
{"formula": "LiAlTe2", "space_group": "I-42d", "property": "point defect", "of": {"defect": "Mg on Al's site"}, "method": {"name": "r²SCAN+rVV10 supercell at one k-point, searched from several starting structures in PBEsol, corrected for its size, and set against HSE06's band edges", "program": "VASP 6.6.1, with our DFT code for the band edges and the permittivity, and pydefect 0.10.1 for the correction", "known_error": "Twenty-four acceptors' levels were 0.26 eV from measured ones on average, and mostly too deep, and localised holes were up to 0.8 eV too deep; formation energies were 0.5 eV off for Schottky and Frenkel pairs, nearly all in halides, and a like calculation of neutral oxygen vacancies was 0.8 eV off."}, "notes": ["Charges from +1 to −1 were calculated, in a supercell of 48 atoms whose images lie 11.6 Å apart. There, at one mean-value k-point, away from Γ, VASP relaxed eleven defect structures with PBEsol, and then, with r²SCAN+rVV10, the best at each charge that the defect held. A relaxation stops, often at its first step in the second functional, once it is predicted to gain under 4 meV more in the first or 8 meV in the second, and that gain is counted. One that runs out of steps may have up to 50 meV left. The size correction (after Kumagai and Oba) uses a static permittivity of 7.4 to 8.0 by axis.", "The remaining notes are on the crystal's structure and ground state.", "The gap in r²SCAN+rVV10 is typically 20 to 30% too narrow, by our tests.", "With spin–orbit coupling a gap in r²SCAN+rVV10 is usually too narrow, so it needn't be nearer the real one than the gap without."], "caution": "Some of these results are doubtful; see the notes after them.", "structure": {"cell": {"a": 6.35, "c": 11.766}, "sites": [["Li", "4a", 0, 0, 0], ["Al", "4b", 0, 0, 0.5], ["Te", "8d", 0.2669, 0.25, 0.125]], "relaxed_in": "r²SCAN+rVV10", "starting_structure": "a measured one from the Crystallography Open Database"}, "values": {"host_band_gap_eV": 3.08, "stable_charges": [0, -1], "further_charges_may_be_stable": true, "transition_levels": [{"charges": "0/-1", "above_valence_band_eV": 0.55, "below_conduction_band_eV": 2.53, "kind": "hole localised at the defect"}], "formation_energy_with_fermi_level_at_valence_band_top_eV": {"+1": 1.1, "0": 1.04, "-1": 1.59}, "formation_energy_with_fermi_level_in_mid_gap_eV": 0.05, "growth_for_these_energies": {"favours_the_defect": "most", "chemical_potentials_from_elements_at_0_K_eV": {"Mg": -1.97, "Al": -1.41}, "in_equilibrium_with": ["solid Li₂Te from the Materials Project", "solid MgTe from the Materials Project", "solid MgTe₂ from the Materials Project"]}, "unpaired_electrons": {"0": 1, "-1": 0}, "capture_of_a_carrier": {"charge_before": 0, "captures": "electron", "zero_phonon_line_eV": 2.53, "relaxation_energy_eV": 0.37, "mean_phonon_energy_meV": 29, "huang_rhys_factor": 12.7, "classical_barrier_to_nonradiative_capture_eV": 3.14, "emission_peak_if_radiative_eV": 2.16, "emission_width_at_300_K_eV": 0.34}}, "ground_state": {"method": "r²SCAN+rVV10", "program": "our DFT code", "energy_above_hull_meV_per_atom": 0, "magnetic_order": "none"}, "notes_on_the_results": {"notes": ["Aligned by the mean electrostatic potential, HSE06's valence-band top lies 0.28 eV below r²SCAN+rVV10's, and its conduction-band bottom 0.15 eV above r²SCAN+rVV10's, whose gap is 2.66 eV with the supercell's settings. These values leave out spin–orbit coupling, which narrows the ground state's gap by 0.22 eV. Unless it is said below, a deep level stays put while those edges move, so its depth changes by that edge's shift.", "At the level (0/−1) the hole is localised on a single Te (one with 1 Al, 2 Li and 1 Mg neighbours). Its energy is taken from the orbital that it empties, in the distorted cell with that orbital filled, since r²SCAN would spread it out, and moves with the valence-band top from r²SCAN to HSE06. It isn't known whether the defect can turn positive, since no starting structure put a second hole into the first one's distortion.", "At a charge of −1, it has 4 Te at 2.75 Å, where Al had 4 Te at 2.62 Å. At a charge of 0 the defect has the localised hole. 49% of its orbital is on one Te, with 26% in all on three more Te, up to 4.4 Å away. The first Te's bond to Al, of 2.57 Å, lengthens by 0.05 Å, its 2 bonds to Li, of 2.69 Å, lengthen by between 0.06 and 0.35 Å, and its bond to Mg, of 2.75 Å, lengthens by 0.08 Å. The Te moves 0.28 Å relative to those neighbours.", "At a charge of +1 it or the atoms near it can rearrange, but the best such structure that was found misses being stable by 0.06 eV where it comes nearest: it has 4 Te at 2.64 to 2.87 Å, where Al had 4 Te at 2.62 Å, and lies 0.7 Å off the site, and 2 Te atoms have moved 0.8 Å off their sites, and two Te have formed a bond of 2.88 Å.", "At a charge of 0 the defect can capture an electron from the conduction-band bottom, which frees 2.53 eV. The atoms then move, by 3.8 amu^½ Å in mass-weighted distance, and give 0.37 eV to phonons, so the emission peaks at 2.16 eV. Of that relaxation, 0.08 eV is the correction for the cell's size, mostly for the ions' polarisation beyond it. The motion and its forces are only those within the cell. By the forces that set off that motion, the phonons' mean energy is 29 meV, and so the Huang–Rhys factor is 13. That makes the band 0.25 eV wide at half its height in the cold, and 0.34 eV at 300 K. The two states' parabolas cross 3.1 eV up, which is the classical barrier to capture without light. Any error in HSE06's gap passes into these energies. Stiff modes rule the phonons' mean energy, so the Huang–Rhys factor is a lower bound. In our tests in GaN, this method's emission peaks were 0.15 to 0.9 eV too low.", "With the Fermi level less than 1.49 eV below the conduction-band bottom its energy is below zero, so it would form until it had pushed the Fermi level back.", "Only the nearest neighbours are listed, so longer bonds may be left out. HSE06 often makes so wide a gap too narrow, by a few tenths of an eV or, in the widest, by over 2 eV, so levels may lie further from one edge or both than is given, and one just inside the true gap may be missed. The edges' error also passes into the formation energies of charged states, and of those with a shallow or localised carrier."]}, "run_times": {"this_property": ["Our DFT code, r²SCAN single point, 2 runs (8 atoms): 8 s (36 k-points) and 10 s (200 k-points) on 4 vCPUs (AMD EPYC).", "Our DFT code, r²SCAN single point with band energies, 2 runs (8 atoms, 36 k-points): 7 s (bands at 10 k-points) and 14 s (bands at 49 k-points) on 4 vCPUs (AMD EPYC).", "Our DFT code, HSE06 single point with band energies (8 atoms, 75 k-points, bands at 4 k-points): 49 s on 16 vCPUs (AMD EPYC).", "Our DFT code, r²SCAN single point with band energies (8 atoms, 75 k-points, bands at 4 k-points): 7 s on 4 vCPUs (AMD EPYC).", "Our DFT code, r²SCAN DFPT Γ-point phonons, permittivity and Born charges with their ground state (8 atoms, 75 k-points, further k-points of its own for the field's response): 36 s on 16 vCPUs (AMD EPYC).", "pydefect, finite-size charge corrections, 16 runs: 2 to 3 s each on 4 vCPUs, summing to 41 s.", "Its runs, timed or not, include those on the perfect crystal, and any on an element, but not those behind its hull of competing phases."]}}